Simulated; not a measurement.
{"material": "La₅Si₃ on CdSe(000-1)", "family": "metallic compounds on III–V and II–VI semiconductors", "design": {"semiconductor": "CdSe", "face": "(000-1)", "contact": "La5Si3"}, "name": "La₅Si₃ on CdSe(000-1)", "semiconductor": "CdSe", "semiconductor_face": "(000-1)", "contact": "La5Si3", "contact_structure": "relaxed from COD 1531377", "contact_space_group": "I4/mcm", "spin": "none, so any magnetic order is left out", "terminating_element": null, "segregated_element": null, "method": "Periodic cells of alternating semiconductor and contact, each with two interfaces and its own orientation of the contact, which takes the strain. The learned potential PET-MAD chose each cell's endings and arrangement. Our DFT code then relaxed all but the semiconductor's middle in r²SCAN (PAW, 480 eV). A barrier joins r²SCAN's Fermi level to the bulk's HSE06 band edges through the electrostatic potential in that middle, with spin–orbit coupling in the valence edge. It is the named face's, and the interface energy is the mean of that face's and the opposite one's. The interface energy is against the bulk semiconductor and the strained contact, whose strain energy is the learned potential's, at the chemical potentials given, which are in the middle of any range that is left free, and against the pure element for any added atoms. That with no reservoir has each cell at the potentials that favour it least, of those that the two crystals allow. A relaxation has settled once its forces are under 0.12 eV/Å and the next step promises under 0.03 eV, or once they are under 0.35 eV/Å and two steps have gained under 0.03 eV.", "check_against_measurements": {"summary": "This method failed its comparison with measurements on such contacts. Against 47 published barriers of cleanly laid contacts on III–V crystals, nearly all pure metals and two on an antimony-covered face, it was 0.30 eV off (root mean square), and 0.19 eV too low on average. The difference between two contacts on one crystal was 0.22 eV off, which is worse than the 0.17 eV of predicting none, though the difference between two semiconductors under one metal did beat that. These compounds, the ordered alloys and interface energies are unchecked. So these values are this method's, and aren't known to be a real contact's.", "properties": {}}, "notes": ["on this polar face the barrier is rough, as the potential's slope in the semiconductor's middle is followed in a straight line to the face", "every interface is clean and at 0 K; the search lets the outer 3 to 4 Å of each crystal mix, which for a reactive metal can take up most or all of the contact, as that may be only 11 Å thick", "the search is short and can miss the lowest arrangement, and the barriers have no image lowering or band bending", "the k-mesh is shifted to leave out the zone's centre, so states at a band's very edge aren't sampled; a negative barrier means that the Fermi level lies in the band, and its size is rough", "VASP supplied the band edges' small steps from the k-mesh to the true extrema, and the spin–orbit shift", "the search could add or remove outer atoms, so the element that meets the contact needn't be the one that usually ends this face", "the comparison with measurements above has no II–VI crystal; in a separate one, electron barriers on ZnS, ZnTe and CdTe were nearly 0.4 eV too low"], "caution": "Some of these results are doubtful; see the notes after them.", "electron_barrier_eV": -0.72, "hole_barrier_eV": 2.14, "hse06_band_gap_eV": 1.41, "interface_energy_J_per_m2": -2.11, "interface_energy_with_no_reservoir_J_per_m2": -1.39, "values_are": "means over the cells", "cells_without_a_result": 0, "barrier_standard_error_eV": 0.14, "barrier_standard_error_is": "from the 0.14 eV by which such a contact's cells usually scatter", "chemical_potentials_against_the_elements_eV": {"Cd": -0.76, "Se": -0.76, "La": -0.54, "Si": -0.9}, "cells": [{"contact_face": "(100)", "contact_strains_percent": [-5.9, -6.6], "area_angstrom2": 98.1, "formula": "Cd42La35Se50Si18", "electron_barrier_eV": -0.72, "hole_barrier_eV": 2.14, "interface_energy_J_per_m2": -2.11, "rough_electron_barrier_at_the_opposite_face_eV": -0.23, "depth_of_the_deepest_atom_whose_bonding_differs_from_the_bulks_angstrom": 3.4, "k_mesh": [4, 2, 1], "largest_force_eV_per_angstrom": 0.093, "relaxation_settled": true, "thickest_mixed_layer_angstrom": 4.6, "contact_atoms": 53, "contact_atoms_over_3.6_angstrom_from_the_semiconductors": 30, "structure_from_the_learned_potential": {"lattice_angstrom": [[6.519, 3.764, 0.0], [-6.519, 11.292, 0.0], [-1.321, 2.171, 41.975]], "species": ["La", "La", "La", "La", "Si", "Si", "Si", "Si", "Si", "Si", "Se", "La", "La", "La", "La", "La", "La", "Se", "Se", "Se", "Se", "Se", "Se", "Cd", "Cd", "Cd", "Cd", "Cd", "Cd", "Se", "Se", "Se", "Se", "Se", "Se", "Cd", "Cd", "Cd", "Cd", "Cd", "Cd", "Se", "Se", "Se", "Se", "Se", "Se", "Cd", "Cd", "Cd", "Cd", "Cd", "Cd", "Se", "Se", "Se", "Se", "Se", "Se", "Cd", "Cd", "Cd", "Cd", "Cd", "Cd", "Se", "Se", "Se", "Se", "Se", "Se", "Cd", "Cd", "Cd", "Cd", "Cd", "Cd", "Se", "Se", "Se", "Se", "Se", "Se", "Cd", "Cd", "Cd", "Cd", "Cd", "Cd", "Se", "Se", "Se", "Se", "Se", "Se", "La", "La", "La", "Cd", "Cd", "Cd", "Se", "Cd", "Se", "Cd", "Se", "La", "Se", "La", "Se", "Se", "La", "Cd", "Se", "La", "La", "La", "La", "Si", "Si", "Si", "Si", "La", "Si", "Si", "La", "La", "La", "La", "La", "La", "La", "La", "Si", "Si", "Si", "Si", "La", "La", "Si", "Si", "La", "La", "La", "La"], "cartesian_positions_angstrom": [[-0.652, 13.722, -17.177], [0.186, 6.831, -16.958], [1.293, 10.682, -16.816], [1.565, 3.648, -16.092], [-1.697, 10.772, -16.171], [3.038, 6.417, -16.082], [-1.509, 4.041, -15.503], [0.776, 0.727, -15.598], [-2.361, 6.325, -15.484], [-4.188, 10.154, -15.551], [4.019, 2.468, -14.927], [4.723, 5.115, -13.777], [-2.148, 8.792, -13.742], [2.361, 8.545, -13.648], [0.071, 12.636, -13.572], [-0.317, 5.18, -12.901], [-4.189, 12.38, -12.922], [2.261, 11.181, -12.141], [0.044, 7.851, -11.928], [2.204, 3.949, -12.149], [-1.821, 11.131, -11.87], [4.179, 7.274, -11.747], [6.426, 3.661, -11.798], [2.18, 11.283, -9.466], [2.168, 3.814, -9.407], [-0.015, 7.594, -9.225], [-2.123, 11.276, -9.194], [4.314, 7.516, -9.085], [0.008, 15.032, -9.119], [0.065, 12.507, -8.418], [2.203, 1.31, -8.5], [2.154, 8.839, -8.421], [-2.23, 8.762, -8.431], [4.32, 4.98, -8.406], [0.012, 5.048, -8.483], [0.0, 12.546, -5.757], [2.173, 1.255, -5.757], [2.173, 8.782, -5.757], [-2.173, 8.782, -5.757], [4.346, 5.018, -5.757], [0.0, 5.018, -5.757], [2.173, 11.292, -4.877], [-2.173, 11.292, -4.877], [4.346, 7.528, -4.877], [0.0, 7.528, -4.877], [0.0, 0.0, -4.877], [2.173, 3.764, -4.877], [2.173, 11.292, -2.212], [-2.173, 11.292, -2.212], [4.346, 7.528, -2.212], [0.0, 7.528, -2.212], [0.0, 0.0, -2.212], [2.173, 3.764, -2.212], [0.0, 12.546, -1.332], [2.173, 1.255, -1.332], [2.173, 8.782, -1.332], [-2.173, 8.782, -1.332], [4.346, 5.018, -1.332], [0.0, 5.018, -1.332], [0.0, 12.546, 1.332], [2.173, 1.255, 1.332], [2.173, 8.782, 1.332], [-2.173, 8.782, 1.332], [4.346, 5.018, 1.332], [0.0, 5.018, 1.332], [2.173, 11.292, 2.212], [-2.173, 11.292, 2.212], [4.346, 7.528, 2.212], [0.0, 7.528, 2.212], [0.0, 0.0, 2.212], [2.173, 3.764, 2.212], [2.173, 11.292, 4.877], [-2.173, 11.292, 4.877], [4.346, 7.528, 4.877], [0.0, 7.528, 4.877], [0.0, 0.0, 4.877], [2.173, 3.764, 4.877], [0.0, 12.546, 5.757], [2.173, 1.255, 5.757], [2.173, 8.782, 5.757], [-2.173, 8.782, 5.757], [4.346, 5.018, 5.757], [0.0, 5.018, 5.757], [-0.182, 12.469, 8.427], [2.182, 1.264, 8.394], [2.236, 8.781, 8.296], [-2.16, 8.776, 8.394], [4.345, 5.07, 8.286], [0.053, 5.03, 8.395], [2.256, 3.802, 9.365], [4.37, 7.523, 9.321], [0.097, 7.559, 9.44], [-2.346, 11.179, 9.497], [2.106, 11.343, 9.433], [-0.031, 15.01, 9.623], [1.4, 9.293, 11.59], [4.195, 4.359, 11.654], [-4.474, 10.27, 11.862], [-1.868, 4.094, 12.102], [-2.173, 6.888, 12.278], [0.663, 5.626, 11.988], [3.061, 1.793, 12.536], [-1.476, 9.508, 12.842], [0.358, 11.8, 12.99], [2.862, 6.356, 13.774], [6.214, 3.96, 14.049], [0.75, 2.927, 13.819], [0.834, 8.456, 14.361], [-1.736, 12.722, 15.098], [-3.32, 10.136, 14.825], [-1.781, 6.488, 15.442], [1.954, 11.085, 15.491], [3.864, 7.76, 16.083], [2.316, 2.864, 16.271], [0.871, 5.813, 16.504], [4.519, 4.846, 16.422], [-1.19, 9.174, 16.812], [-5.203, 11.228, 16.945], [1.679, 8.528, 17.609], [0.089, 12.116, 17.7], [-0.669, 3.317, 18.159], [-3.91, 8.838, 18.354], [-2.324, 6.125, 18.494], [0.236, 7.488, 19.149], [-1.193, 13.985, 18.427], [3.181, 6.868, 19.716], [-2.331, 11.332, 19.661], [2.368, 3.117, 19.345], [1.18, 10.264, 19.947], [-0.974, 1.293, 20.456], [-2.026, 8.469, 21.034], [0.049, 4.899, 20.78], [-5.724, 9.408, 20.734], [-4.662, 12.2, 21.424], [-2.865, 5.558, 21.55], [2.868, 4.982, 22.142], [-0.626, 10.777, 22.504], [-2.249, 13.447, 22.685], [1.277, 7.692, 22.713], [-6.295, 11.354, 22.912], [-1.282, 6.416, 23.155], [-3.574, 10.645, 23.97], [-2.449, 3.806, 24.034], [-4.269, 7.07, 23.852], [1.188, 2.872, 23.801]]}, "structure_relaxed_in_r2scan": {"lattice_angstrom": [[6.519, 3.764, 0.0], [-6.519, 11.292, 0.0], [-1.679, 2.057, 42.09]], "species": ["La", "La", "La", "La", "Si", "Si", "Si", "Si", "Si", "Si", "Se", "La", "La", "La", "La", "La", "La", "Se", "Se", "Se", "Se", "Se", "Se", "Cd", "Cd", "Cd", "Cd", "Cd", "Cd", "Se", "Se", "Se", "Se", "Se", "Se", "Cd", "Cd", "Cd", "Cd", "Cd", "Cd", "Se", "Se", "Se", "Se", "Se", "Se", "Cd", "Cd", "Cd", "Cd", "Cd", "Cd", "Se", "Se", "Se", "Se", "Se", "Se", "Cd", "Cd", "Cd", "Cd", "Cd", "Cd", "Se", "Se", "Se", "Se", "Se", "Se", "Cd", "Cd", "Cd", "Cd", "Cd", "Cd", "Se", "Se", "Se", "Se", "Se", "Se", "Cd", "Cd", "Cd", "Cd", "Cd", "Cd", "Se", "Se", "Se", "Se", "Se", "Se", "La", "La", "La", "Cd", "Cd", "Cd", "Se", "Cd", "Se", "Cd", "Se", "La", "Se", "La", "Se", "Se", "La", "Cd", "Se", "La", "La", "La", "La", "Si", "Si", "Si", "Si", "La", "Si", "Si", "La", "La", "La", "La", "La", "La", "La", "La", "Si", "Si", "Si", "Si", "La", "La", "Si", "Si", "La", "La", "La", "La"], "cartesian_positions_angstrom": [[-0.524, 13.855, -17.12], [0.419, 7.364, -17.003], [2.134, 11.248, -16.86], [1.533, 3.833, -15.899], [-0.617, 10.432, -16.161], [3.171, 6.405, -16.186], [-1.472, 3.911, -15.399], [0.728, 0.847, -15.458], [-1.897, 6.235, -15.322], [-4.579, 10.137, -15.16], [4.012, 2.319, -14.895], [4.658, 5.037, -13.739], [-2.183, 8.823, -13.82], [2.34, 8.541, -13.866], [-0.009, 12.367, -13.444], [-0.442, 5.208, -12.744], [-4.317, 12.308, -12.819], [2.345, 11.068, -12.126], [0.06, 7.929, -11.979], [2.12, 3.919, -12.165], [-2.003, 10.976, -11.756], [4.003, 7.217, -11.772], [6.287, 3.519, -11.744], [2.169, 11.261, -9.503], [2.13, 3.84, -9.456], [-0.028, 7.637, -9.346], [-2.17, 11.266, -9.133], [4.266, 7.51, -9.165], [-0.035, 15.015, -9.135], [0.052, 12.485, -8.389], [2.151, 1.327, -8.467], [2.128, 8.831, -8.386], [-2.246, 8.734, -8.394], [4.284, 4.983, -8.382], [-0.037, 5.072, -8.496], [0.0, 12.546, -5.757], [2.173, 1.255, -5.757], [2.173, 8.782, -5.757], [-2.173, 8.782, -5.757], [4.346, 5.018, -5.757], [0.0, 5.018, -5.757], [2.173, 11.292, -4.877], [-2.173, 11.292, -4.877], [4.346, 7.528, -4.877], [0.0, 7.528, -4.877], [0.0, 0.0, -4.877], [2.173, 3.764, -4.877], [2.173, 11.292, -2.212], [-2.173, 11.292, -2.212], [4.346, 7.528, -2.212], [0.0, 7.528, -2.212], [0.0, 0.0, -2.212], [2.173, 3.764, -2.212], [0.0, 12.546, -1.332], [2.173, 1.255, -1.332], [2.173, 8.782, -1.332], [-2.173, 8.782, -1.332], [4.346, 5.018, -1.332], [0.0, 5.018, -1.332], [0.0, 12.546, 1.332], [2.173, 1.255, 1.332], [2.173, 8.782, 1.332], [-2.173, 8.782, 1.332], [4.346, 5.018, 1.332], [0.0, 5.018, 1.332], [2.173, 11.292, 2.212], [-2.173, 11.292, 2.212], [4.346, 7.528, 2.212], [0.0, 7.528, 2.212], [0.0, 0.0, 2.212], [2.173, 3.764, 2.212], [2.173, 11.292, 4.877], [-2.173, 11.292, 4.877], [4.346, 7.528, 4.877], [0.0, 7.528, 4.877], [0.0, 0.0, 4.877], [2.173, 3.764, 4.877], [0.0, 12.546, 5.757], [2.173, 1.255, 5.757], [2.173, 8.782, 5.757], [-2.173, 8.782, 5.757], [4.346, 5.018, 5.757], [0.0, 5.018, 5.757], [-0.17, 12.471, 8.49], [2.188, 1.256, 8.451], [2.258, 8.73, 8.318], [-2.18, 8.78, 8.433], [4.345, 5.016, 8.312], [0.018, 4.969, 8.427], [2.229, 3.796, 9.383], [4.356, 7.459, 9.374], [0.06, 7.521, 9.396], [-2.33, 11.175, 9.524], [2.118, 11.276, 9.38], [-0.028, 15.013, 9.601], [1.426, 9.249, 11.581], [4.205, 4.558, 11.702], [-4.522, 10.424, 12.009], [-1.813, 4.155, 12.215], [-2.157, 6.94, 12.037], [0.744, 5.672, 11.836], [3.185, 1.896, 12.503], [-1.441, 9.455, 12.9], [0.431, 11.779, 12.93], [2.778, 6.46, 13.827], [6.32, 4.031, 13.964], [0.864, 3.039, 13.773], [0.866, 8.524, 14.379], [-1.629, 12.767, 15.054], [-3.245, 10.143, 14.802], [-1.709, 6.458, 15.433], [2.026, 11.109, 15.485], [3.878, 7.81, 16.221], [2.39, 2.818, 16.23], [0.861, 5.744, 16.68], [4.549, 4.887, 16.333], [-1.106, 9.183, 16.843], [-5.204, 11.269, 16.875], [1.725, 8.485, 17.698], [0.14, 12.15, 17.692], [-0.682, 3.376, 18.207], [-3.887, 8.94, 18.361], [-2.309, 6.323, 18.548], [0.312, 7.436, 19.295], [-1.189, 13.99, 18.332], [3.186, 6.918, 19.833], [-2.374, 11.417, 19.604], [2.313, 3.14, 19.24], [1.236, 10.286, 19.99], [-1.072, 1.201, 20.383], [-1.948, 8.457, 21.082], [0.062, 4.844, 20.974], [-5.642, 9.584, 20.776], [-4.799, 12.583, 21.508], [-2.887, 5.575, 21.666], [2.857, 4.895, 22.263], [-0.575, 10.852, 22.369], [-2.122, 13.42, 22.82], [1.308, 7.493, 22.871], [-6.373, 11.634, 23.022], [-1.37, 6.502, 23.329], [-3.488, 10.79, 23.626], [-2.412, 3.808, 24.167], [-4.311, 7.085, 23.966], [1.406, 2.605, 24.689]]}}], "notes_on_the_results": {"notes": ["in cell 1 the two interfaces together are rich in the semiconductor's anions, as the search could choose among a face's endings and add atoms; a real contact with fewer to draw on could have another barrier", "at electron barriers under 0.16 eV the Fermi level is inside r²SCAN's own conduction band, whose electrons may hold the barrier up", "in its cell the two crystals have mixed, so the interface isn't abrupt: the barrier there is that of the mixed layer found, and not of the contact's own crystal and face, and the interface energy includes the heat of that reaction, as far as this thin cell and short search let it go", "the search could add or remove atoms at the chemical potentials given, as if from a reservoir, and the interface energy includes what that gained; had the two crystals been their only source, with pure elements left over, the same cells would give −1.39 J/m², or less if those elements reacted in turn", "the calculated gap is 0.2 to 0.4 eV narrower than the measured one"]}, "run_times": ["structure search with the learned potential PET-MAD (145 atoms): 961 s on 16 vCPUs (AMD EPYC).", "r²SCAN relaxation in our DFT code (145 atoms): 1,116 s on 16 vCPUs (Intel Xeon).", "r²SCAN single point in our DFT code (145 atoms): 425 s on 60 vCPUs (Intel Xeon)."]}